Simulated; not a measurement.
{"formula": "LiSr4Si4N8F", "space_group": "P4nc", "property": "lattice thermal conductivity", "of": {"temperature_K": 600}, "method": {"name": "the phonons' Boltzmann equation with three-phonon, four-phonon and isotope scattering, and wave-like tunnelling between branches, on forces from r²SCAN", "program": "The DFT code, phono3py 4.13 and FourPhonon 1.3, with our own scripts for the force constants", "known_error": "In our test of r²SCAN near 300 K on 7 crystals with such strongly damped phonons, it was typically a factor of 1.4 from the measured value, and mostly too low."}, "notes": ["The crystal is taken as perfectly ordered, and any mixing of its elements on one kind of site, as in a solid solution, would usually lower the conductivity, and greatly if their masses differ widely.", "The conductivity is a mean over directions, for the perfect lattice as it is at 0 K, whether or not that survives to this temperature.", "The force constants were fitted to the forces in 40 randomly displaced supercells, with Born charges found by perturbation theory with r²SCAN.", "The strongest bonds set the cubic forces' share, which says little of a loosely held atom.", "The carriers' medians are weighted by the heat that each mode carries, and that of the free path needn't be the product of the other two. These medians follow whichever modes still carry the heat, so more scattering can raise them.", "Branches are counted from the lowest at each wavevector.", "The phonons' mesh has 175 wavevectors, and a listed mode's share of the heat is that of all its equivalent wavevectors together. The modes nearest Γ also stand for the longer waves that the mesh misses, so their shares, and those of the lowest frequencies, depend on the mesh.", "Tunnelling between branches is in the conductivity, and is left out of the shares of the heat and of the medians.", "Wavevectors q are in the reciprocal axes of the conventional cell.", "The remaining notes are on the crystal's structure and ground state.", "The gap in r²SCAN is typically 20 to 30% too narrow, by our tests."], "caution": "Some of these results are doubtful; see the notes after them.", "structure": {"cell": {"a": 9.319, "c": 5.5}, "sites": [["Li", "2a", 0, 0, -0.0009], ["Sr", "8c", 0.0561, 0.2667, 0.4102], ["Si", "8c", 0.1196, 0.7702, 0.9077], ["N", "8c", 0.0644, 0.2085, 0.9142], ["N", "8c", 0.1729, 0.675, 0.6568], ["F", "2a", 0, 0, 0.371]], "relaxed_in": "r²SCAN", "starting_structure": "a calculated one from the Materials Cloud three-dimensional crystals database, as copied in the data set Massive Atomic Diversity"}, "values": {"conductivity_W_per_m_K": 3.2, "conductivity_by_axis_W_per_m_K": {"a": 2.9, "b": 2.9, "c": 4.0}, "isotopically_pure_conductivity_W_per_m_K": 3.2, "conductivity_in_100_nm_grains_W_per_m_K": 2.6, "conductivity_by_axis_within_one_100_nm_grain_W_per_m_K": {"a": 2.2, "b": 2.2, "c": 3.3}, "frequency_below_which_heat_is_carried_in_100_nm_grains_cm-1": {"50%": 82, "90%": 451}, "percent_of_heat_by_the_lowest_three_branches_in_100_nm_grains": 55, "lattice_thermal_diffusivity_mm2_per_s": 1.2, "isochoric_heat_capacity_MJ_per_m3_K": 2.77, "heat_carriers": {"median_free_path_nm": 29, "median_speed_km_per_s": 3.8, "median_lifetime_ps": 5.6, "percent_of_heat_capacity_that_carries_half_the_heat": 0.37}, "frequency_below_which_heat_is_carried_cm-1": {"50%": 66, "90%": 395}, "percent_of_heat_by_frequency_cm-1": {"0 to 100": 69, "100 to 200": 7, "200 to 300": 4, "300 to 400": 10, "400 to 500": 4, "500 to 600": 3, "over 600": 3}, "percent_of_heat_by_branch": {"1": 24, "2": 26, "3": 17, "4": 1, "5": 1, "6": 0, "7 to 108": 31}, "modes_that_carry_the_most_heat": [{"branch": 2, "at": "q = (1/5, 0, 0)", "equivalent_wavevectors": 4, "frequency_cm-1": 32, "speed_km_per_s": 4.3, "lifetime_ps": 35, "percent_of_heat": 9.2}, {"branch": 3, "at": "q = (1/5, 0, 0)", "equivalent_wavevectors": 4, "frequency_cm-1": 52, "speed_km_per_s": 6.3, "lifetime_ps": 13, "percent_of_heat": 7.1}, {"branch": 1, "at": "q = (1/5, 0, 1/7)", "equivalent_wavevectors": 8, "frequency_cm-1": 47, "speed_km_per_s": 3.8, "lifetime_ps": 14, "percent_of_heat": 5.7}, {"branch": 1, "at": "q = (1/5, 0, 0)", "equivalent_wavevectors": 4, "frequency_cm-1": 29, "speed_km_per_s": 3.9, "lifetime_ps": 23, "percent_of_heat": 4.8}, {"branch": 3, "at": "q = (1/5, 0, 1/7)", "equivalent_wavevectors": 8, "frequency_cm-1": 82, "speed_km_per_s": 5.8, "lifetime_ps": 5.1, "percent_of_heat": 4.7}, {"branch": 2, "at": "q = (1/5, 0, 1/7)", "equivalent_wavevectors": 8, "frequency_cm-1": 53, "speed_km_per_s": 4.0, "lifetime_ps": 7.7, "percent_of_heat": 3.4}, {"branch": 2, "at": "q = (1/5, 1/5, 0)", "equivalent_wavevectors": 4, "frequency_cm-1": 44, "speed_km_per_s": 3.8, "lifetime_ps": 18, "percent_of_heat": 3.1}, {"branch": 1, "at": "q = (0, 0, 1/7)", "equivalent_wavevectors": 2, "frequency_cm-1": 36, "speed_km_per_s": 4.1, "lifetime_ps": 20, "percent_of_heat": 3.0}], "heat_capacity_weighted_anharmonic_linewidth_percent_of_frequency": 5.2, "that_linewidth_without_four_phonon_scattering_percent": 2.9, "cubic_forces_at_classical_thermal_displacements_percent_of_harmonic": 19, "four_phonon_percent_of_heat_carrying_phonons_scattering": 10, "tunnelling_percent_of_conductivity": 26}, "ground_state": {"method": "r²SCAN", "program": "dft", "energy_above_hull_meV_per_atom": 0, "magnetic_order": "none"}, "notes_on_the_results": {"notes": ["The conductivity would be 10% higher without four-phonon scattering, and unchanged in the relaxation-time approximation.", "Our own correction for the longest sound waves, which phono3py's mesh samples poorly, gives 15% of the conductivity.", "The grains' walls are taken to scatter every phonon. The conductivity in grains includes 0.85 W/(m K) of tunnelling, which was calculated again with the walls' scattering added to the modes' widths. The values by axis within one grain include tunnelling.", "Tunnelling isn't calculated again for the mean values without four-phonon scattering and with one isotope of each element, but is held at 0.85 W/(m K).", "By the fitted force constants, the lowest optical mode at Γ is 78 cm⁻¹, moving the atoms mostly along c, with 90% of its kinetic energy on Sr; and the lowest mode of the waves that double the cell, at X, is 63 cm⁻¹, moving the atoms mostly along c, with 73% of its kinetic energy on Sr, 14% on N and 11% on Si. A mode can be low because its atoms are heavy, so these shares needn't show which atom is held most loosely.", "At 600 K its phonons are strongly damped. Heat then also shifts their frequencies, which is left out, and can change the value by a third or more.", "A separate calculation of its harmonic spectrum, by frozen waves, found no imaginary mode at its own wavevectors."]}, "run_times": {"this_property": ["Drawing of randomly displaced supercells: 3 s on 4 vCPUs (AMD EPYC).", "r²SCAN single point, 44 runs: from 11 s (180 atoms, 1 k-point) to 35 s (180 atoms, 4 k-points) on 16 vCPUs (AMD EPYC), summing to 15 min.", "r²SCAN DFPT permittivity and Born charges with their ground state (36 atoms, 45 k-points, further k-points of its own for the field's response): 27 s on 16 vCPUs (AMD EPYC).", "phono3py and FourPhonon, phonon Boltzmann transport with three-phonon scattering and randomly sampled four-phonon processes, after a fit of force constants to given forces (36 atoms, 175 three-phonon q-points): 5.7 min on 16 vCPUs (Intel Xeon).", "Together these used 5.6 vCPU-hours."]}}